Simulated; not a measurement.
{"subject": "Diffusion of one Y adatom on bare ZrN(100)", "series": ["Adatoms on bare ZrN(100), in which the adatom changes", "Y adatoms on bare faces of compounds and semiconductors, in which the substrate changes"], "substrate": "The cell has Zr₃₆N₃₆ and one adatom, in 9.71 × 9.71 Å at 90°, and is 22.4 Å high. The slab was cut from the bulk crystal, with 4 atomic layers. The lowest 2 are held at the bulk's places. Its lattice constants are r²SCAN+rVV10's. The clean slab was relaxed in each semilocal method, also from one random shake, which found nothing lower by over 0.02 eV.", "method": {"r²SCAN+rVV10": "Plane-wave PAW in the DFT code, with a cutoff of 510 eV (the middle of a smooth one), 3 × 3 k-points centred on Γ, Gaussian smearing of 0.15 eV extrapolated to zero, and a dipole correction. Spin is collinear, with a free moment. Each site and saddle is converged to 0.03 eV/Å on DFT's own forces, and each saddle's DFT curvature along its path is negative or nearly zero, unless a doubt says otherwise. Forces had an SCF tolerance of 1e-6 eV an atom, which is looser than the default. Each energy had the default, and the program's search for lower electronic states.", "rev-vdW-DF2": "Converged in the same way in the same cell, with a cutoff of 510 eV. Its points began at r²SCAN+rVV10's, and it had no search of its own for other sites or paths.", "RPBE": "Converged in the same way in the same cell, with a cutoff of 510 eV. Its points began at r²SCAN+rVV10's, and it had no search of its own for other sites or paths.", "search": "The learned potential PET-MAD-S v1.6.0, corrected to this case's 11 r²SCAN+rVV10 points, proposed the structures. From 6 unlike places it found 1 site and traced 1 path between sites. Exchange with the surface's atoms isn't covered. Every energy here is DFT's, but which sites a saddle joins, and the stability of each point in other directions, rest on that corrected potential.", "left_out": "The energies have no zero-point or thermal part, and no spin–orbit coupling. The cell is neutral, and the surface has no defects but those named."}, "known_errors": ["Against 87 measured barriers on flat faces, mostly of metals, r²SCAN+rVV10's median error is 26% (0.08 eV), more often too high than too low, which misses our mark of 20%. Between cases that share an adatom or a substrate and differ by over 0.1 eV, it has the right order in 169 of 186 pairs, with a mean error of 47% of the mean difference. The measurements have errors too, and those of different laboratories sometimes differ severalfold. Only 9 of them aren't on metals (Ge(001), Si(001), TiO2(110), graphene), and there the median error is 31% (0.09 eV), or 26% in PBEsol.", "Against 26 measured adsorption energies of metal atoms, nearly all on metals, r²SCAN+rVV10's median error is 26% (0.53 eV; always guessing the measured median gives 15%), and it binds too strongly in 21. That misses our mark of 10%.", "A harder search from other starts, begun on another potential, was made for 19 random cases of this sort (4 slower ones, on the less symmetric faces above all, had not ended, and may do worse). It changed 1 of 18 barriers by over 0.03 eV (+0.12 eV), and 3 more had a value in only one of the searches. Rearranged structures are only met by chance, and it met one over 0.1 eV below the usual search's lowest in 4 of those cases. In one its lowest site was 0.1 eV (3%) lower.", "Thicker or wider slabs of this sort weren't tried with an adatom."], "meanings": "An adsorption energy is from the clean slab and the free atom, and is negative where the atom binds. A barrier for hopping is the highest saddle on the lowest route that was found from the adatom's lowest site to a copy of it, less that site's energy. A structure counts as rearranged, and not as a site, if an atom of the slab has left its place, or if the adatom lies over 2 Å below where it would touch the slab from above (by covalent radii).", "doubts": ["Some of these results are doubtful; see the notes after them."], "energies_eV": {"barrier for hopping, in the easiest direction": {"r²SCAN+rVV10": 0.821, "rev-vdW-DF2": 0.584, "RPBE": 0.644}, "adsorption energy": {"r²SCAN+rVV10": -3.274, "rev-vdW-DF2": -3.11, "RPBE": -2.408}}, "agreement_between_methods": ["The barrier for hopping spans 0.237 eV among these 3 methods, or 35% of their mean size.", "The adsorption energy spans 0.866 eV among these 3 methods, or 30% of their mean size.", "They agree on the sign of each energy that more than one of them gives."], "rates_per_second": {"about": "At 25, 100, 250 and 400 °C, for crossing one copy of that saddle from the site that its barrier counts from, by transition-state theory with no tunnelling or recrossing. Every method takes r²SCAN+rVV10's prefactors, which treat the adatom alone, on a held slab, as a quantum harmonic oscillator. The prefactors haven't been checked against measurements, and an error of 0.1 eV in a barrier changes a rate 49-fold at 25 °C and 5.6-fold at 400 °C.", "hopping, in the easiest direction": {"prefactor": "2.0e12, 2.0e12, 2.0e12, 2.0e12 (from vibrations of 2.4, 2.4 and 5.3 THz at the site, and 3.6 and 4.3 THz across the saddle)", "r²SCAN+rVV10": "2.6e-2, 1.6e1, 2.4e4, 1.4e6", "rev-vdW-DF2": "2.7e2, 2.6e4, 4.7e6, 8.4e7", "RPBE": "2.6e1, 4.0e3, 1.2e6, 3.0e7", "fastest_over_slowest": "1.0e4, 1.6e3, 1.9e2, 59"}}, "routes_in_r²SCAN+rVV10": {"barrier for hopping, in the easiest direction": "Routes of this height span the whole plane. On the corrected potential one of them has 1 move, of 3.2 Å, and advances by (3.2, 0.0) Å."}, "sites_and_saddles_in_r²SCAN+rVV10": {"lowest site": {"nearest_neighbours_A": "1 N at 2.24, 4 Zr at 3.30", "height_over_the_clean_slab's_outermost_atom_A": 2.24, "most_displaced_atom_of_the_slab": "Zr, by 0.10 Å", "adatom's_Bader_charge_e": 0.42, "adatom's_Hirshfeld_moment_muB": 0.74, "cell's_moment_muB": 2.55, "change_in_the_work_function_eV": 0.5, "atoms_around_the_adatom_A": "Y 0.00 0.00 0.00; N 0.00 0.00 -2.24; Zr -1.66 1.66 -2.31; Zr 1.66 1.66 -2.31; Zr 1.66 -1.66 -2.31; Zr -1.66 -1.66 -2.31; N 0.00 3.27 -2.29; N -3.27 0.00 -2.29; N 3.27 0.00 -2.29; N 0.00 -3.27 -2.29"}, "saddle of the hop": {"energy_over_the_lowest_site_eV": 0.821, "nearest_neighbours_A": "2 N at 2.57, 2 Zr at 2.90", "height_over_the_clean_slab's_outermost_atom_A": 2.17, "most_displaced_atom_of_the_slab": "N, by 0.14 Å", "adatom's_Bader_charge_e": 0.57, "adatom's_Hirshfeld_moment_muB": 0.23, "cell's_moment_muB": 0.9, "change_in_the_work_function_eV": 0.55, "adatom's_rough_share_of_the_motion_along_the_path": 0.95, "atoms_around_the_adatom_A": "Y 0.00 0.00 0.00; N 0.00 -1.54 -2.05; N 0.00 1.55 -2.05; Zr -1.75 0.00 -2.31; Zr 1.75 0.00 -2.31; Zr 1.62 -3.24 -2.27; Zr -1.62 -3.24 -2.27; Zr -1.62 3.24 -2.27; Zr 1.62 3.24 -2.27; N -3.28 -1.64 -2.21; N 3.28 -1.64 -2.21; N -3.28 1.64 -2.21; N 3.28 1.64 -2.21"}}, "clean_surface": {"work_function_eV": {"r²SCAN+rVV10": 2.27, "rev-vdW-DF2": 2.72, "RPBE": 2.16}, "top_layer's_d_band_centre_from_the_Fermi_level_eV": {"r²SCAN+rVV10": {"Zr": 1.39}}}, "free_atom": {"moment_muB": {"r²SCAN+rVV10": 1.0, "rev-vdW-DF2": 1.0, "RPBE": 1.0}}, "notes_on_the_results": {"doubts": ["For the lowest site, saddle of the hop and clean slab, the program warned in r²SCAN+rVV10 that some electron density remains in the middle of the vacuum.", "For the lowest site, saddle of the hop and clean slab, the program warned in rev-vdW-DF2 that some electron density remains in the middle of the vacuum.", "For the lowest site, saddle of the hop and clean slab, the program warned in RPBE that some electron density remains in the middle of the vacuum."]}, "run_times": ["r²SCAN+rVV10 relaxation of a clean slab (72 atoms): 314 s on 16 vCPUs (AMD EPYC).", "search for sites and paths on the learned potential PET-MAD-S v1.6.0 (73 atoms): 45 s on 8 vCPUs (Intel Xeon).", "r²SCAN+rVV10 single points that steer the search in the DFT code, 3 runs (73 atoms): 20 to 22 s each on one H100.", "search for sites and paths on the learned potential PET-MAD-S v1.6.0, corrected to the DFT points so far, 3 runs (73 atoms): 50 to 220 s each on 8 vCPUs (AMD EPYC, Intel Xeon).", "r²SCAN+rVV10 points that settle a minimum, and its search for lower states, in the DFT code (73 atoms): 49 s on one H100.", "r²SCAN+rVV10 points that settle a saddle, and its search for lower states, in the DFT code (73 atoms): 60 s on one H100.", "r²SCAN+rVV10 single point of a clean slab, with the search for lower states, in the DFT code (72 atoms): 300 s on 16 vCPUs (AMD EPYC).", "r²SCAN+rVV10 states of a free atom in the DFT code (1 atoms): 197 s on 8 vCPUs (Intel Xeon).", "r²SCAN+rVV10 single points for the adatom's vibrations in the DFT code, 2 runs (73 atoms): 34 to 38 s each on one H100.", "rev-vdW-DF2 relaxation of a clean slab, 2 runs (72 atoms): 18 to 188 s each on 16 vCPUs (AMD EPYC).", "rev-vdW-DF2 single point of a clean slab, with the search for lower states, in the DFT code (72 atoms): 168 s on 16 vCPUs (AMD EPYC).", "rev-vdW-DF2 states of a free atom in the DFT code (1 atoms): 54 s on 8 vCPUs (AMD EPYC 9755).", "rev-vdW-DF2 points that settle a minimum, and its search for lower states, in the DFT code (73 atoms): 44 s on one H100.", "rev-vdW-DF2 points that settle a saddle, and its search for lower states, in the DFT code (73 atoms): 58 s on one H100.", "RPBE relaxation of a clean slab, 2 runs (72 atoms): 15 to 161 s each on 16 vCPUs (AMD EPYC).", "RPBE single point of a clean slab, with the search for lower states, in the DFT code (72 atoms): 232 s on 16 vCPUs (AMD EPYC).", "RPBE states of a free atom in the DFT code (1 atoms): 54 s on 8 vCPUs (Intel Xeon).", "RPBE points that settle a minimum, and its search for lower states, in the DFT code (73 atoms): 39 s on one H100.", "RPBE points that settle a saddle, and its search for lower states, in the DFT code (73 atoms): 39 s on one H100."]}